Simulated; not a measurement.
{"formula": "K2LiBO3", "space_group": "C2", "property": "piezoelectric response", "method": {"name": "r²SCAN, from the Berry phases and stresses of strained cells, the Born charges and the vibrations at Γ, at 0 K", "program": "dft", "known_error": "In our tests of r²SCAN on three crystals like wurtzite, d₃₃ was 2 to 20% from the measured one, and a soft crystal's coefficients, or those whose electrons' and atoms' parts largely cancel, can be much further off."}, "notes": ["The coefficients are the independent ones of one domain, in Voigt's notation, with x along a and y in the plane of a and b. e is for a held strain, and d for a free crystal. Both change sign in the inverted crystal.", "The remaining notes are on the crystal's structure and ground state.", "The gap in r²SCAN is typically 20 to 30% too narrow, by our tests."], "values": {"largest_longitudinal_e_C_per_m2": 0.07, "largest_longitudinal_d_pC_per_N": 2.3, "largest_shear_d_pC_per_N": 12.6, "size_of_hydrostatic_d_pC_per_N": 1.1, "largest_longitudinal_g_mV_m_per_N": 28.7, "largest_thickness_coupling_k2_percent": 0.1, "largest_shear_thickness_coupling_k2_percent": 1.5, "largest_clamped_film_e31f_C_per_m2": 0.2, "largest_harvesting_figure_GPa": 0.53, "e_C_per_m2": {"e14": -0.15, "e16": -0.03, "e21": 0.02, "e22": -0.02, "e23": 0.03, "e25": 0.13, "e34": -0.01, "e36": -0.14}, "d_pC_per_N": {"d14": -12.6, "d16": -1.1, "d21": 1.2, "d22": -1.2, "d23": 1.1, "d25": 6.2, "d34": -1.3, "d36": -4.1}, "elastic_constants_GPa": {"C11": 89.1, "C12": 44.4, "C13": 36.9, "C22": 72.2, "C23": 32.7, "C33": 69.0, "C44": 11.8, "C55": 24.2, "C66": 33.3, "C15": -12.3, "C25": -3.3, "C35": -7.1, "C46": -0.3}}, "structure": {"cell": {"a": 8.718, "b": 6.062, "c": 7.329, "beta": 102.9}, "sites": [["K", "2a", 0, 0, 0], ["K", "2b", 0, 0.1625, 0.5], ["K", "4c", 0.1741, 0.6646, 0.6764], ["Li", "4c", 0.1354, 0.4066, 0.9687], ["B", "4c", 0.1477, 0.6389, 0.2166], ["O", "4c", 0.0674, 0.4374, 0.2116], ["O", "4c", 0.13, 0.8072, 0.3351], ["O", "4c", 0.2409, 0.6661, 0.0856]], "relaxed_in": "r²SCAN", "starting_structure": "a measured one from the Crystallography Open Database"}, "ground_state": {"method": "r²SCAN", "program": "dft", "energy_above_hull_meV_per_atom": 0, "magnetic_order": "none"}, "notes_on_the_results": {"notes": ["The longitudinal e is largest in size along (x, y, z) = (0.61, 0.61, 0.51), at −0.07 C/m². Of that, +0.02 comes from the electrons with the atoms held, and −0.09 from the atoms' shifts, to which the vibration at 75 cm⁻¹ (58% K and 34% O, by kinetic energy) gives −0.10.", "A plate's most nearly longitudinal thickness vibration has a coupling k² of up to 0.1%, with the plate's normal along (x, y, z) = (0.64, 0.51, 0.57). Along it, the static permittivity with the cell held is 9.0, and the stiffness against stretching is 71 GPa. A shear thickness vibration's k² is up to 1.5%, with the normal along (x, y, z) = (0.64, 0.00, 0.77). Its motion is along (x, y, z) = (0.00, 1.00, 0.00), with an e of 0.16 C/m² in size and a stiffness at zero field of 20.4 GPa. The static permittivity along that normal is 9.5.", "In a film that its substrate holds in the plane, the transverse coefficient e₃₁,f, which is the charge on its faces for a stretch in the plane, is up to 0.20 C/m² in size, with the film's normal along (x, y, z) = (0.48, 0.77, 0.41). With that normal, e₃₁,f is +0.20 C/m² for a stretch along (x, y, z) = (−0.53, 0.64, −0.57), against −0.04 for one across that. Of the +0.20, +0.03 comes from the electrons with the atoms held, and +0.17 from the atoms' shifts, to which the vibration at 220 cm⁻¹ (68% O and 21% K, by kinetic energy) gives +0.14. The harvesting figure e₃₁,f²/ε is up to 0.53 GPa, with the normal along (x, y, z) = (0.51, 0.78, 0.35), where the film's relative permittivity is 8.7.", "In size, the largest longitudinal d is 2.3 pC/N, along (x, y, z) = (0.52, 0.66, 0.54). The largest voltage coefficient g of a plate with electrodes on its faces, which is d over the free crystal's permittivity, both along its normal, is 28.7 mV m/N, along (x, y, z) = (0.53, 0.67, 0.51). The largest shear coefficient of any cut is 12.6 pC/N in size, with the field along a, and the shear in the plane normal to the field. The hydrostatic coefficient, which is the polarisation that an equal pressure on all sides gives, is 1.1 pC/N in size. For a field along the polar axis, in whichever sense gives the larger result, the least of the three principal strain coefficients is −2.0 pC/N."]}, "run_times": {"this_property": ["r²SCAN DFPT Γ-point phonons, permittivity and Born charges with their ground state (14 atoms, 48 k-points, further k-points of its own for the field's response): 88 s on 4 vCPUs (Intel Xeon 6975P-C).", "r²SCAN single point with Berry-phase polarisation, 9 runs (14 atoms, 100 k-points): 13 to 33 s each on 4 vCPUs (AMD EPYC), summing to 2.8 min.", "Together these used 17 vCPU-minutes."]}}